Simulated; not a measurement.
{"formula": "C16H16BrNO2", "space_group": "P-1", "property": "spin–orbit splittings at the band edges", "method": {"name": "r²SCAN with spin–orbit coupling", "program": "dft", "known_error": "In our tests on 11 semiconductors with no atom heavier than tellurium, r²SCAN's split-off energies were typically 5% under the measured ones (in Carrier and Wei, arXiv:cond-mat/0403409), while its gaps are usually too narrow, and its spin splittings have had only one test against measurement (Sakano et al., arXiv:1205.3005)."}, "notes": ["The bands, and so the gap, were made self-consistent with spin–orbit coupling, with no atom moved.", "The crystal has an inversion, which with time reversal keeps every level twofold, so no band's spins are split.", "Coordinates of k are in the reciprocal axes of the conventional cell.", "The remaining notes are on the crystal's structure and ground state.", "In a crystal of molecules, the gap in r²SCAN+rVV10 was typically 35 to 45% narrower than by G₀W₀ in our tests."], "structure": {"cell": {"a": 7.547, "b": 9.303, "c": 9.561, "alpha": 104.84, "beta": 93.64, "gamma": 92.47}, "sites": [["C", "2i", 0.0142, 0.1833, 0.1286], ["C", "2i", 0.078, 0.0861, 0.2215], ["C", "2i", 0.0713, 0.3253, 0.1508], ["C", "2i", 0.1602, 0.1714, 0.3703], ["C", "2i", 0.1952, 0.409, 0.2775], ["C", "2i", 0.274, 0.3097, 0.3661], ["C", "2i", 0.2923, 0.0806, 0.4346], ["C", "2i", 0.2928, 0.6276, 0.1834], ["C", "2i", 0.3407, 0.5038, 0.2346], ["C", "2i", 0.3455, 0.4349, 0.7832], ["C", "2i", 0.3952, 0.3147, 0.8307], ["C", "2i", 0.4059, 0.1244, 0.9309], ["C", "2i", 0.4271, 0.7145, 0.1501], ["C", "2i", 0.4233, 0.6542, 0.6918], ["C", "2i", 0.4742, 0.1385, 0.3991], ["C", "2i", 0.481, 0.5275, 0.7511], ["H", "2i", 0.0241, 0.3884, 0.0761], ["H", "2i", 0.0266, 0.9944, 0.7672], ["H", "2i", 0.0782, 0.8672, 0.9644], ["H", "2i", 0.1144, 0.4868, 0.35], ["H", "2i", 0.1828, 0.0189, 0.1681], ["H", "2i", 0.1547, 0.654, 0.1727], ["H", "2i", 0.2068, 0.4574, 0.7682], ["H", "2i", 0.2642, 0.9618, 0.3864], ["H", "2i", 0.2846, 0.1015, 0.5513], ["H", "2i", 0.3065, 0.3765, 0.479], ["H", "2i", 0.3174, 0.7106, 0.7537], ["H", "2i", 0.373, 0.0051, 0.8878], ["H", "2i", 0.3624, 0.6086, 0.5796], ["H", "2i", 0.3971, 0.1614, 0.0487], ["H", "2i", 0.4486, 0.799, 0.5001], ["H", "2i", 0.4448, 0.9498, 0.6562], ["O", "2i", 0.2889, 0.2047, 0.8596], ["O", "2i", 0.4161, 0.8416, 0.1031], ["N", "2i", 0.4318, 0.2388, 0.3074], ["Br", "2i", 0.0338, 0.7657, 0.5008]], "relaxed_in": "r²SCAN+rVV10", "starting_structure": "a measured one from the Crystallography Open Database"}, "values": {"r²SCAN_gap_without_the_coupling_eV": 3.32, "r²SCAN_gap_with_the_coupling_eV": 3.32, "valence_top_at": "Γ", "conduction_bottom_at": "zone-boundary point k = (0.5, −0.5, 0)", "valence_spin_splitting_meV": 0, "valence_spin_splitting_coefficient_α_eV_Å": 0, "conduction_spin_splitting_meV": 0, "conduction_spin_splitting_coefficient_α_eV_Å": 0}, "ground_state": {"method": "r²SCAN+rVV10", "program": "dft", "energy_above_hull_meV_per_atom": 252, "magnetic_order": "none"}, "notes_on_the_results": {"notes": ["Without the coupling, neither edge is a threefold level that lies clear of the other bands, so no split-off energy is given.", "The remaining notes are on the crystal's structure and ground state.", "Its volume ends 7% smaller than in the measured structure from which it began. The calculation leaves out thermal and zero-point expansion."]}, "run_times": {"this_property": ["r²SCAN single point, 2 runs (72 atoms): 18 s (18 k-points) and 50 s (60 k-points) on 16 vCPUs (Intel Xeon).", "r²SCAN single point with band energies, 3 runs (72 atoms, 18 k-points): from 7 s (bands at 15 k-points) to 65 s (bands at 77 k-points) on 16 vCPUs, summing to 92 s.", "r²SCAN+SOC single point with band energies (72 atoms, 18 k-points, with a search for the band edges over many further k-points): 49 s on 16 vCPUs (Intel Xeon).", "Together these used 56 vCPU-minutes."]}}